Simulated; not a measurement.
{"formula": "LaAuTe2", "space_group": "P-42_1m", "property": "electric field gradients and quadrupole couplings", "method": {"name": "r²SCAN+rVV10", "program": "dft", "known_error": "These runs use's own PAW data, which differ from the ground state's."}, "notes": ["The gradients are for atoms at rest. Vzz is the tensor's principal value of largest size. A coupling is the size of eQVzz/h, for the isotope's tabulated quadrupole moment Q (Stone, IAEA, INDC(NDS)-0833, 2021).", "Spin–orbit coupling is left out, which can move the gradients at and beside Au and Te. In our tests it moved some heavy elements' by next to nothing, and Bi's in Bi₂Se₃ by over half.", "The remaining notes are on the crystal's structure and ground state.", "Without spin–orbit coupling, a narrow gap in r²SCAN+rVV10 of a compound of Sb, Te, Hg or Tl can be too wide as well as too narrow.", "With spin–orbit coupling a gap in r²SCAN+rVV10 is usually too narrow, so it needn't be nearer the real one than the gap without."], "caution": "Some of these results are doubtful; see the notes after them.", "values": {"sites": {"La": {"Vzz_1e21_V_per_m2": -8.29, "asymmetry": 0.66, "isotope": "139La", "quadrupole_coupling_size_MHz": 41.3, "highest_NQR_line_MHz": 8.44}, "Au": {"Vzz_1e21_V_per_m2": 7.75, "asymmetry": 0.0, "Vzz_axis": "along c", "isotope": "197Au", "quadrupole_coupling_size_MHz": 103, "highest_NQR_line_MHz": 51.3}, "Te": {"Vzz_1e21_V_per_m2": 32.7, "asymmetry": 0.85}}}, "structure": {"cell": {"a": 7.036, "c": 5.109}, "sites": [["La", "2c", 0, 0.5, 0.1867], ["Au", "2a", 0, 0, 0], ["Te", "4e", 0.1975, 0.6975, 0.7123]], "relaxed_in": "r²SCAN+rVV10", "starting_structure": "a calculated one from the Alexandria database"}, "ground_state": {"method": "r²SCAN+rVV10", "program": "dft", "energy_above_hull_meV_per_atom": 166, "magnetic_order": "none"}, "notes_on_the_results": {"notes": ["By Löwdin's projections in the DFT code, Au's d orbitals hold 9.79 electrons, and dxy + dx²−y² − (dxz + dyz)/2 − dz² is −0.03, with z along the axis of Vzz. These counts move charge from anions to cations, so they compare only between sites with like neighbours, and to about 0.03 electron. A positive imbalance makes Vzz more positive, but uneven p orbitals, which aren't counted, often outweigh it.", "The gradient at Au is less sure than the known error says. Those of linear gold(I) were 11 to 38% too small, and those of square-planar gold(III) up to 1.9 mm/s off, most of all where the measured one is near zero.", "Where the asymmetry is near 1, Vzz's sign and axis say little.", "The remaining notes are on the crystal's structure and ground state.", "Another structure of this formula, one from OQMD in space group Pbcm, lies 142 meV per atom below the crystal."]}, "run_times": {"this_property": ["r²SCAN+rVV10 single point with electric field gradients (8 atoms, 144 k-points): 17 s on 4 vCPUs (Intel Xeon).", "r²SCAN+rVV10 single point (8 atoms, 144 k-points): 39 s on 4 vCPUs (Intel Xeon).", "Together these used 3.7 vCPU-minutes."]}}